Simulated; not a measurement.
{"formula": "Rb3NdAc2Te6", "space_group": "C2/m", "property": "relaxed structure and formation energy", "method": {"name": "r²SCAN+rVV10", "program": "our DFT code", "known_error": "On compounds with a large volume per atom in our tests, it missed measured formation enthalpies by 0.06 eV per atom and volumes by 1.7% on average."}, "notes": ["A learned potential took the relaxation's first steps, and DFT finished it. No distortion of lower symmetry was looked for, except any that an order of spins or orbitals brings, so the crystal may be unstable against one.", "The hull is built from a list of measured and predicted phases of these elements, in the same method. Most of those were relaxed by a learned potential and then loosely by DFT, which in a few left the potential's cell as it was.", "A label such as Rb1 counts that element's sites, in the structure's order.", "The formation energy is relative to bcc Rb, double hcp Nd, fcc Ac and trigonal Te.", "Our list of phases has no other structure of this formula, so none was compared.", "Nd is calculated as trivalent, with its 4f electrons held in the core, so their moment and levels are left out. Its PAW file is pslibrary's, regenerated with an added f projector that was set by agreement with VASP.", "Holding 4f in the core leaves false steps in formation energy from one lanthanide to the next. The energy above the hull mostly cancels these steps. A frozen 4f shell overstates the lanthanides' contraction. In our r²SCAN tests against measured cells, insulators' volumes were typically 2% too large with Pr or Nd and 1 to 2% too small with Dy to Tm, against 0.5% too large with Y, La or Lu.", "Actinium has no stable isotope, so this crystal is radioactive.", "The gap in r²SCAN+rVV10 is typically 20 to 30% too narrow, by our tests."], "structure": {"cell": {"a": 8.261, "b": 14.31, "c": 8.882, "beta": 108.08}, "sites": [["Rb", "2a", 0, 0, 0], ["Rb", "4g", 0, 0.3307, 0], ["Nd", "2d", 0, 0.5, 0.5], ["Ac", "4h", 0, 0.1663, 0.5], ["Te", "4i", 0.2495, 0, 0.7144], ["Te", "8j", 0.2322, 0.3388, 0.7134]], "relaxed_in": "r²SCAN+rVV10", "before_relaxation": {"source": "a calculated one from the Alexandria database", "space_group": "C2/m", "cell": {"a": 8.319, "b": 14.413, "c": 9.03, "beta": 107.9}, "sites": [["Rb", "2a", 0, 0, 0], ["Rb", "4g", 0, 0.3313, 0], ["Nd", "2d", 0, 0.5, 0.5], ["Ac", "4h", 0, 0.1664, 0.5], ["Te", "4i", 0.2478, 0, 0.7102], ["Te", "8j", 0.2312, 0.3387, 0.7097]]}}, "values": {"formation_energy_eV_per_atom": -1.728, "energy_above_hull_meV_per_atom": 4, "band_gap_eV": 1.97, "gap_is_direct": false, "least_direct_gap_eV": 2.29, "density_g_per_cm3": 5.39, "volume_Å3_per_atom": 41.59, "magnetic_order_without_4f_moments": "none", "dimensions_of_bonding": 3, "is_polar": false, "nearest_neighbours_Å": {"Nd–Te": 3.21, "Ac–Te": 3.33, "Rb–Te": 3.63}, "neighbours": {"Rb1": "6 Te (4 at 3.63 and 2 at 3.73 Å) [RbTe₆ octahedron, angles 79 to 101°]", "Rb2": "6 Te (2 at 3.63, 2 at 3.65 and 2 at 3.71 Å) [RbTe₆ octahedron, angles 78 to 100°]", "Nd": "6 Te (4 at 3.21 and 2 at 3.22 Å) [NdTe₆ octahedron]", "Ac": "6 Te at 3.33 Å [AcTe₆ octahedron, angles 84 to 94°]", "Te1": "1 Nd at 3.22 Å, 2 Ac at 3.33 Å and 3 Rb (2 at 3.65 and 1 at 3.73 Å)", "Te2": "1 Nd at 3.21 Å, 2 Ac at 3.33 Å and 3 Rb (2 at 3.63 and 1 at 3.71 Å)"}, "lowest_mixture_of_other_formulas": [{"formula": "RbAcTe2", "space_group": "R-3m", "share_of_atoms": 0.667, "formation_energy_eV_per_atom": -1.763, "structure_is_by_analogy": true}, {"formula": "RbNdTe2", "space_group": "R-3m", "share_of_atoms": 0.333, "formation_energy_eV_per_atom": -1.672, "structure_is_from": "the Materials Project"}], "energy_above_that_mixture_meV_per_atom": 4}, "notes_on_the_results": {"notes": ["Through its 6 Te, Nd shares edges with 6 Ac. Through its 6 Te, Ac shares edges with 3 Nd and 3 Ac. That count leaves out Rb.", "No moments survive from a start with parallel spins.", "The band gap is indirect, from Γ to the zone-boundary point k = (0, 1, 0). The least direct gap lies at a point near k = (0, 0.91, 0). The calculation leaves out spin–orbit coupling, which may narrow its gap. In our tests on 257 tellurides, it took 0.2 eV off the gap in the median, and up to 0.6. Here k is in the reciprocal axes of the conventional cell.", "A further run with spin–orbit coupling gave no result, since in it the electrons did not reach self-consistency."]}, "run_times": {"relaxation_and_ground_state": ["The learned potential PET-OMat, first guess at the structure, which DFT may not use (12 atoms): 7 s on 4 vCPUs (AMD EPYC).", "Our DFT code, r²SCAN+rVV10 single point (12 atoms, 3×3×3 k-mesh, spin-polarised): 83 s on 4 vCPUs (Intel Xeon).", "Our DFT code, r²SCAN+rVV10 relaxation, 2 runs (12 atoms): 73 s (100 k-points, 2 steps) and 74 s (3×3×3 k-mesh, 7 steps) on 16 vCPUs (Intel Xeon).", "Our DFT code, r²SCAN+rVV10 single point with band energies, 4 runs (12 atoms, 3×3×3 k-mesh): from 19 s (bands at 45 k-points) to 29 s (bands at 65 k-points) on 16 vCPUs (Intel Xeon), summing to 90 s.", "Our DFT code, r²SCAN+rVV10 single point with band energies (12 atoms, 3×3×3 k-mesh, bands at 8 k-points): 56 s on 4 vCPUs (Intel Xeon)."]}}